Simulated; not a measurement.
{"series": "Water molecules in amorphous In–Zn oxide (In:Zn = 1:2)", "what_changes": "the site", "about": "These values are gathered from the members' own records, and the series may have further members that aren't given here. A pair of members is compared in the methods that have both. The methods disagree on it if two put it in opposite orders, each by more than any stated margin, and it's otherwise too close to tell if one is within that margin. Signs are counted likewise. A percentage is null where the mean size is within the margin. Agreement between methods doesn't show that they're right.", "quantities": [{"quantity": "the formation energy at charge 0, as two hydroxyls, in eV", "methods_and_checks": ["Plane-wave PAW DFT in our DFT code, in periodic amorphous cells of about 72 metal atoms that a learned potential quenched and r²SCAN relaxed. r²SCAN found the structures, and the hybrids are single points there. DD-PBE0 has 1/ε∞ of exact exchange, and HISS is a double range-separated hybrid. Each site is an O that was chosen beside its cell's widest void. \"HSE06, relaxed\" is no single point, but has each structure converged again in HSE06. At each charge DFT relaxed starting structures about the site. Where a first round of those gave a form of the wanted sort, with an even number of electrons, a learned potential proposed more. The lowest form of that sort was taken, which needn't be the lowest in the cell. Where hops were searched, it then settled, step by step, into any lower minimum that it reaches with its charge kept, either over less than 0.2 eV or, if that minimum is no hop away, by a way no higher than its lowest hop. The film wasn't annealed about it. Only the neutral molecule was searched, whole or split into two hydroxyls. For those, each H in turn was also tried on every O within 6 Å of the chosen one, so they needn't be neighbours. The first starts lay within about 3.5 Å of the chosen O, and were followed wherever they relaxed to. No dispersion correction was added, which would lower a molecule's energy in the film. Its turning and rattling are treated as harmonic vibrations, which is crude in a wide void. A formation energy counts from the free molecule at rest. A site that has no such form, as one that traps nothing, has no value. At 30 sites of ten such defects in three compositions, r²SCAN's search was repeated with up to twice the starts and other random shakes. Of their 55 forms, 51 kept their energy within 0.05 eV. The other four differed by 0.3 to 0.5 eV (20 to 35% of r²SCAN's mean gap), two each way, so a search can miss a lower form. In cells four times as large, relaxed again in r²SCAN at the lower cutoff and with no new search, 55 formation energies moved by 0.13 eV, and 39 levels by 0.12 (root mean squares; both about 9% of that gap). Those of charged added O, of two holes and of two trapped electrons moved by up to 0.5. At the same structures, 16 r²SCAN levels differed in VASP by 0.04 eV, and 47 formation energies by 0.08 (root mean squares; 3 and 6% of that gap). No energy or level of this defect in an amorphous film was compared with a measurement, so those and their trends with composition are unchecked. In crystals, the enthalpies of making Zn(OH)₂, GaOOH and In(OH)₃ from their metals' oxides and water vapour were compared with measured ones, at 298 K and with r²SCAN's harmonic modes. HSE06's were 20% off (0.14 eV for each H₂O; a root mean square), within our bar of 0.2 eV, DD-PBE0's 19%, HISS's 18% and r²SCAN's 6%. HSE06's changes between metals were off by 97% of the measured changes (0.2 eV), which misses our bar of 50%, mostly as it binds GaOOH's water too weakly. The other hybrids' were about as far off, and r²SCAN's by 25%."], "members": [{"member": "cell 1, site 149", "r²SCAN": -0.63, "HSE06": -0.3, "DD-PBE0": -0.33, "HISS": -0.48, "HSE06, relaxed": -0.3}, {"member": "cell 2, site 121", "r²SCAN": -1.7, "HSE06": -1.37, "DD-PBE0": -1.4, "HISS": -1.79, "HSE06, relaxed": -1.36}, {"member": "cell 3, site 130", "r²SCAN": -0.96, "HSE06": -0.66, "DD-PBE0": -0.68, "HISS": -0.91, "HSE06, relaxed": -0.66}, {"member": "cell 4, site 121", "r²SCAN": -1.07, "HSE06": -0.74, "DD-PBE0": -0.76, "HISS": -0.86, "HSE06, relaxed": -0.71}, {"member": "cell 5, site 106", "r²SCAN": -1.11, "HSE06": -0.81, "DD-PBE0": -0.83, "HISS": -1.06, "HSE06, relaxed": -0.81}, {"member": "cell 6, site 150", "r²SCAN": -1.56, "HSE06": -1.18, "DD-PBE0": -1.19, "HISS": -1.22, "HSE06, relaxed": -1.18}, {"member": "cell 7, site 124", "r²SCAN": -0.94, "HSE06": -0.75, "DD-PBE0": -0.77, "HISS": -1.02, "HSE06, relaxed": -0.74}], "agreement": {"margin": 0.05, "all methods": {"on_each_member's_sign": {"agree": 7, "disagree": 0}, "on_each_pair's_order": {"agree": 16, "disagree": 1, "too_close_to_tell": 4}}, "HSE06 against r²SCAN": {"on_each_member's_sign": {"agree": 7, "disagree": 0}, "on_each_pair's_order": {"agree": 18, "disagree": 0, "too_close_to_tell": 3}, "mean_difference": 0.309, "mean_absolute_difference_as_percent_of_the_mean_size": 27.1, "mean_absolute_difference_in_changes_between_members_as_percent_of_their_mean_size": 14.3}, "DD-PBE0 against r²SCAN": {"on_each_member's_sign": {"agree": 7, "disagree": 0}, "on_each_pair's_order": {"agree": 18, "disagree": 0, "too_close_to_tell": 3}, "mean_difference": 0.287, "mean_absolute_difference_as_percent_of_the_mean_size": 25.2, "mean_absolute_difference_in_changes_between_members_as_percent_of_their_mean_size": 14.8}, "HISS against r²SCAN": {"on_each_member's_sign": {"agree": 7, "disagree": 0}, "on_each_pair's_order": {"agree": 16, "disagree": 1, "too_close_to_tell": 4}, "mean_difference": 0.09, "mean_absolute_difference_as_percent_of_the_mean_size": 12.2, "mean_absolute_difference_in_changes_between_members_as_percent_of_their_mean_size": 42.8}, "HSE06, relaxed against r²SCAN": {"on_each_member's_sign": {"agree": 7, "disagree": 0}, "on_each_pair's_order": {"agree": 17, "disagree": 0, "too_close_to_tell": 4}, "mean_difference": 0.316, "mean_absolute_difference_as_percent_of_the_mean_size": 27.7, "mean_absolute_difference_in_changes_between_members_as_percent_of_their_mean_size": 15.2}}}, {"quantity": "the formation energy at charge 0, as a whole molecule, in eV", "methods_and_checks": ["Plane-wave PAW DFT in our DFT code, in periodic amorphous cells of about 72 metal atoms that a learned potential quenched and r²SCAN relaxed. r²SCAN found the structures, and the hybrids are single points there. DD-PBE0 has 1/ε∞ of exact exchange, and HISS is a double range-separated hybrid. Each site is an O that was chosen beside its cell's widest void. \"HSE06, relaxed\" is no single point, but has each structure converged again in HSE06. At each charge DFT relaxed starting structures about the site. Where a first round of those gave a form of the wanted sort, with an even number of electrons, a learned potential proposed more. The lowest form of that sort was taken, which needn't be the lowest in the cell. Where hops were searched, it then settled, step by step, into any lower minimum that it reaches with its charge kept, either over less than 0.2 eV or, if that minimum is no hop away, by a way no higher than its lowest hop. The film wasn't annealed about it. Only the neutral molecule was searched, whole or split into two hydroxyls. For those, each H in turn was also tried on every O within 6 Å of the chosen one, so they needn't be neighbours. The first starts lay within about 3.5 Å of the chosen O, and were followed wherever they relaxed to. No dispersion correction was added, which would lower a molecule's energy in the film. Its turning and rattling are treated as harmonic vibrations, which is crude in a wide void. A formation energy counts from the free molecule at rest. A site that has no such form, as one that traps nothing, has no value. At 30 sites of ten such defects in three compositions, r²SCAN's search was repeated with up to twice the starts and other random shakes. Of their 55 forms, 51 kept their energy within 0.05 eV. The other four differed by 0.3 to 0.5 eV (20 to 35% of r²SCAN's mean gap), two each way, so a search can miss a lower form. In cells four times as large, relaxed again in r²SCAN at the lower cutoff and with no new search, 55 formation energies moved by 0.13 eV, and 39 levels by 0.12 (root mean squares; both about 9% of that gap). Those of charged added O, of two holes and of two trapped electrons moved by up to 0.5. At the same structures, 16 r²SCAN levels differed in VASP by 0.04 eV, and 47 formation energies by 0.08 (root mean squares; 3 and 6% of that gap). No energy or level of this defect in an amorphous film was compared with a measurement, so those and their trends with composition are unchecked. In crystals, the enthalpies of making Zn(OH)₂, GaOOH and In(OH)₃ from their metals' oxides and water vapour were compared with measured ones, at 298 K and with r²SCAN's harmonic modes. HSE06's were 20% off (0.14 eV for each H₂O; a root mean square), within our bar of 0.2 eV, DD-PBE0's 19%, HISS's 18% and r²SCAN's 6%. HSE06's changes between metals were off by 97% of the measured changes (0.2 eV), which misses our bar of 50%, mostly as it binds GaOOH's water too weakly. The other hybrids' were about as far off, and r²SCAN's by 25%."], "members": [{"member": "cell 1, site 149", "r²SCAN": -0.43, "HSE06": -0.13, "DD-PBE0": -0.15, "HISS": -0.33, "HSE06, relaxed": -0.13}, {"member": "cell 2, site 121", "r²SCAN": -0.54, "HSE06": -0.23, "DD-PBE0": -0.25, "HISS": -0.43, "HSE06, relaxed": -0.22}, {"member": "cell 3, site 130", "r²SCAN": -0.83, "HSE06": -0.53, "DD-PBE0": -0.55, "HISS": -0.73, "HSE06, relaxed": -0.53}, {"member": "cell 4, site 121", "r²SCAN": -0.47, "HSE06": -0.1, "DD-PBE0": -0.12, "HISS": -0.15, "HSE06, relaxed": -0.08}, {"member": "cell 5, site 106", "r²SCAN": -0.47, "HSE06": -0.15, "DD-PBE0": -0.16, "HISS": -0.27, "HSE06, relaxed": -0.14}, {"member": "cell 6, site 150", "r²SCAN": -0.63, "HSE06": -0.31, "DD-PBE0": -0.33, "HISS": -0.45, "HSE06, relaxed": -0.31}, {"member": "cell 7, site 124", "r²SCAN": 0.04, "HSE06": 0.37, "DD-PBE0": 0.36, "HISS": 0.3, "HSE06, relaxed": 0.38}], "agreement": {"margin": 0.05, "all methods": {"on_each_member's_sign": {"agree": 6, "disagree": 0, "too_close_to_tell": 1}, "on_each_pair's_order": {"agree": 17, "disagree": 0, "too_close_to_tell": 4}}, "HSE06 against r²SCAN": {"on_each_member's_sign": {"agree": 6, "disagree": 0, "too_close_to_tell": 1}, "on_each_pair's_order": {"agree": 18, "disagree": 0, "too_close_to_tell": 3}, "mean_difference": 0.321, "mean_absolute_difference_as_percent_of_the_mean_size": 66.0, "mean_absolute_difference_in_changes_between_members_as_percent_of_their_mean_size": 9.1}, "DD-PBE0 against r²SCAN": {"on_each_member's_sign": {"agree": 6, "disagree": 0, "too_close_to_tell": 1}, "on_each_pair's_order": {"agree": 18, "disagree": 0, "too_close_to_tell": 3}, "mean_difference": 0.304, "mean_absolute_difference_as_percent_of_the_mean_size": 62.5, "mean_absolute_difference_in_changes_between_members_as_percent_of_their_mean_size": 10.1}, "HISS against r²SCAN": {"on_each_member's_sign": {"agree": 6, "disagree": 0, "too_close_to_tell": 1}, "on_each_pair's_order": {"agree": 17, "disagree": 0, "too_close_to_tell": 4}, "mean_difference": 0.181, "mean_absolute_difference_as_percent_of_the_mean_size": 37.2, "mean_absolute_difference_in_changes_between_members_as_percent_of_their_mean_size": 34.7}, "HSE06, relaxed against r²SCAN": {"on_each_member's_sign": {"agree": 6, "disagree": 0, "too_close_to_tell": 1}, "on_each_pair's_order": {"agree": 18, "disagree": 0, "too_close_to_tell": 3}, "mean_difference": 0.329, "mean_absolute_difference_as_percent_of_the_mean_size": 67.4, "mean_absolute_difference_in_changes_between_members_as_percent_of_their_mean_size": 11.7}}}, {"quantity": "the energy of the lowest two hydroxyls over the lowest whole molecule's, in eV", "methods_and_checks": ["Plane-wave PAW DFT in our DFT code, in periodic amorphous cells of about 72 metal atoms that a learned potential quenched and r²SCAN relaxed. r²SCAN found the structures, and the hybrids are single points there. DD-PBE0 has 1/ε∞ of exact exchange, and HISS is a double range-separated hybrid. Each site is an O that was chosen beside its cell's widest void. \"HSE06, relaxed\" is no single point, but has each structure converged again in HSE06. At each charge DFT relaxed starting structures about the site. Where a first round of those gave a form of the wanted sort, with an even number of electrons, a learned potential proposed more. The lowest form of that sort was taken, which needn't be the lowest in the cell. Where hops were searched, it then settled, step by step, into any lower minimum that it reaches with its charge kept, either over less than 0.2 eV or, if that minimum is no hop away, by a way no higher than its lowest hop. The film wasn't annealed about it. Only the neutral molecule was searched, whole or split into two hydroxyls. For those, each H in turn was also tried on every O within 6 Å of the chosen one, so they needn't be neighbours. The first starts lay within about 3.5 Å of the chosen O, and were followed wherever they relaxed to. No dispersion correction was added, which would lower a molecule's energy in the film. Its turning and rattling are treated as harmonic vibrations, which is crude in a wide void. A formation energy counts from the free molecule at rest. A site that has no such form, as one that traps nothing, has no value. At 30 sites of ten such defects in three compositions, r²SCAN's search was repeated with up to twice the starts and other random shakes. Of their 55 forms, 51 kept their energy within 0.05 eV. The other four differed by 0.3 to 0.5 eV (20 to 35% of r²SCAN's mean gap), two each way, so a search can miss a lower form. In cells four times as large, relaxed again in r²SCAN at the lower cutoff and with no new search, 55 formation energies moved by 0.13 eV, and 39 levels by 0.12 (root mean squares; both about 9% of that gap). Those of charged added O, of two holes and of two trapped electrons moved by up to 0.5. At the same structures, 16 r²SCAN levels differed in VASP by 0.04 eV, and 47 formation energies by 0.08 (root mean squares; 3 and 6% of that gap). No energy or level of this defect in an amorphous film was compared with a measurement, so those and their trends with composition are unchecked. In crystals, the enthalpies of making Zn(OH)₂, GaOOH and In(OH)₃ from their metals' oxides and water vapour were compared with measured ones, at 298 K and with r²SCAN's harmonic modes. HSE06's were 20% off (0.14 eV for each H₂O; a root mean square), within our bar of 0.2 eV, DD-PBE0's 19%, HISS's 18% and r²SCAN's 6%. HSE06's changes between metals were off by 97% of the measured changes (0.2 eV), which misses our bar of 50%, mostly as it binds GaOOH's water too weakly. The other hybrids' were about as far off, and r²SCAN's by 25%."], "members": [{"member": "cell 1, site 149", "r²SCAN": -0.21, "HSE06": -0.18, "DD-PBE0": -0.18, "HISS": -0.16, "HSE06, relaxed": -0.17}, {"member": "cell 2, site 121", "r²SCAN": -1.16, "HSE06": -1.15, "DD-PBE0": -1.15, "HISS": -1.36, "HSE06, relaxed": -1.13}, {"member": "cell 3, site 130", "r²SCAN": -0.13, "HSE06": -0.13, "DD-PBE0": -0.13, "HISS": -0.18, "HSE06, relaxed": -0.13}, {"member": "cell 4, site 121", "r²SCAN": -0.6, "HSE06": -0.63, "DD-PBE0": -0.64, "HISS": -0.71, "HSE06, relaxed": -0.62}, {"member": "cell 5, site 106", "r²SCAN": -0.64, "HSE06": -0.67, "DD-PBE0": -0.67, "HISS": -0.79, "HSE06, relaxed": -0.67}, {"member": "cell 6, site 150", "r²SCAN": -0.93, "HSE06": -0.86, "DD-PBE0": -0.87, "HISS": -0.77, "HSE06, relaxed": -0.87}, {"member": "cell 7, site 124", "r²SCAN": -0.98, "HSE06": -1.12, "DD-PBE0": -1.12, "HISS": -1.32, "HSE06, relaxed": -1.12}], "agreement": {"margin": 0.05, "all methods": {"on_each_member's_sign": {"agree": 7, "disagree": 0}, "on_each_pair's_order": {"agree": 16, "disagree": 0, "too_close_to_tell": 5}}, "HSE06 against r²SCAN": {"on_each_member's_sign": {"agree": 7, "disagree": 0}, "on_each_pair's_order": {"agree": 17, "disagree": 0, "too_close_to_tell": 4}, "mean_difference": -0.0129, "mean_absolute_difference_as_percent_of_the_mean_size": 6.7, "mean_absolute_difference_in_changes_between_members_as_percent_of_their_mean_size": 15.9}, "DD-PBE0 against r²SCAN": {"on_each_member's_sign": {"agree": 7, "disagree": 0}, "on_each_pair's_order": {"agree": 17, "disagree": 0, "too_close_to_tell": 4}, "mean_difference": -0.0157, "mean_absolute_difference_as_percent_of_the_mean_size": 6.7, "mean_absolute_difference_in_changes_between_members_as_percent_of_their_mean_size": 15.7}, "HISS against r²SCAN": {"on_each_member's_sign": {"agree": 7, "disagree": 0}, "on_each_pair's_order": {"agree": 16, "disagree": 0, "too_close_to_tell": 5}, "mean_difference": -0.0914, "mean_absolute_difference_as_percent_of_the_mean_size": 22.8, "mean_absolute_difference_in_changes_between_members_as_percent_of_their_mean_size": 42.3}, "HSE06, relaxed against r²SCAN": {"on_each_member's_sign": {"agree": 7, "disagree": 0}, "on_each_pair's_order": {"agree": 17, "disagree": 0, "too_close_to_tell": 4}, "mean_difference": -0.00857, "mean_absolute_difference_as_percent_of_the_mean_size": 6.9, "mean_absolute_difference_in_changes_between_members_as_percent_of_their_mean_size": 15.9}}}]}